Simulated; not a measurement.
{"formula": "Rb2NaAl6F21", "space_group": "C2", "property": "point defect", "of": {"defect": "O on F's site", "site": ["F", "4c", 0.0347, 0.6492, 0.2863]}, "method": {"name": "HSE06 supercell at one k-point, with the atoms held where r²SCAN left them after a search in PBEsol, and corrected for its size", "program": "VASP 6.6.1, with our DFT code for the band gap and the permittivities, and pydefect 0.10.1 for the correction"}, "notes": ["Only the nearest neighbours are listed, so longer bonds may be left out.", "The remaining notes are on the crystal's structure and ground state.", "The gap of a halide in r²SCAN is typically 25 to 35% too narrow, by our tests."], "caution": "Some of these results are doubtful; see the notes after them.", "structure": {"cell": {"a": 12.044, "b": 6.976, "c": 10.148, "beta": 113.19}, "sites": [["Rb", "4c", 0.1369, 0, 0.9066], ["Na", "2a", 0, 0.4787, 0], ["Al", "4c", 0.0635, 0.4653, 0.6909], ["Al", "4c", 0.1867, 0.7162, 0.3069], ["Al", "4c", 0.1867, 0.2156, 0.3099], ["F", "2b", 0, 0.5127, 0.5], ["F", "4c", 0.0347, 0.6492, 0.2863], ["F", "4c", 0.0525, 0.2841, 0.3395], ["F", "4c", 0.1076, 0.224, 0.1252], ["F", "4c", 0.1231, 0.4226, 0.8757], ["F", "4c", 0.1454, 0.9649, 0.3118], ["F", "4c", 0.1401, 0.7172, 0.12], ["F", "4c", 0.1603, 0.2835, 0.6642], ["F", "4c", 0.1754, 0.6498, 0.7119], ["F", "4c", 0.2305, 0.7047, 0.4989], ["F", "4c", 0.2308, 0.4658, 0.3133]], "relaxed_in": "r²SCAN", "starting_structure": "a calculated one from the Open Quantum Materials Database"}, "values": {"host_band_gap_eV": 9.56, "stable_charges": [1, 0, -1], "transition_levels": [{"charges": "+1/0", "above_valence_band_eV": 1.55, "below_conduction_band_eV": 8.02}, {"charges": "0/-1", "above_valence_band_eV": 4.31, "below_conduction_band_eV": 5.26}]}, "ground_state": {"method": "r²SCAN", "program": "our DFT code", "energy_above_hull_meV_per_atom": 1, "magnetic_order": "none"}, "notes_on_the_results": {"notes": ["By its imaginary polar vibration the perfect crystal would distort at 0 K, and these numbers are for the undistorted form.", "Charges from +1 to −1 were calculated, in a supercell of 90 atoms whose images lie 10.1 Å apart. There, at one mean-value k-point, away from Γ, VASP relaxed twelve defect structures with PBEsol, and then, with r²SCAN, the best at each charge that the defect held. A relaxation stops, often at its first step in the second functional, once it is predicted to gain under 4 meV more in the first or 8 meV in the second, and that gain is counted. One that runs out of steps may have up to 50 meV left. The size correction (after Kumagai and Oba) uses a static permittivity taken as 4.8 to 11.7 by axis. In our DFT code's perturbation theory with r²SCAN a polar vibration is imaginary, at 25i cm⁻¹, so the crystal has no static permittivity of its own, and that vibration is taken as real and very soft. Of three sites it is on the one that is lowest at a charge of −1, by 0.40 and 1.33 eV in PBEsol. Its other charges were started only there, and on another site its levels may differ. Of the eleven sites that F has, only three were calculated.", "VASP then ran HSE06 on three of the defect's structures and on the perfect cell, with the atoms held. Those are the states that were stable in r²SCAN or might become so, and the hybrid hasn't tested any other charge. The valence-band top is the perfect cell's highest level, moved by r²SCAN's step from its k-point to the true top, and the gap of 9.6 eV is HSE06's by our DFT code.", "As the Fermi level rises through the gap, the defect's charge goes from +1 to 0, then −1. (+1/0) lies 1.55 eV above the valence-band top and 8.02 eV below the conduction-band bottom. (0/−1) lies 4.31 eV above the valence-band top and 5.26 eV below the conduction-band bottom.", "Counting from the valence-band top, the study from r²SCAN's energies, in the same gap, has (+1/0) at 1.47 eV; (0/−1) at 4.33 eV.", "At a charge of −1, it has 2 Al at 1.73 Å, where F had 2 Al at 1.82 Å. At a charge of 0, with one unpaired electron and 89% of the atoms' spin on one O, it has 2 Al at 1.85 Å, where F had 2 Al at 1.82 Å. At a charge of +1, it has 1 F at 1.49 Å and 2 Al at 1.87 to 1.97 Å, where F had 2 Al at 1.82 Å, and one F atom has moved 1.4 Å towards the defect's site.", "At a charge of +1, HSE06 leaves a force of 0.7 eV/Å, net of any in the perfect cell, on an atom, so that state might gain up to some tenths of an eV by relaxing.", "In the study in r²SCAN, the last hole at a charge of +1 is bound hardly more deeply, if at all, than one that traps itself in the perfect crystal, which gains 1.97 eV with its self-interaction avoided. So it may belong or pass to the host, and that charge may not be stable. HSE06 often makes so wide a gap too narrow, by a few tenths of an eV or, in the widest, by over 2 eV, so levels may lie further from one edge or both than is given, and one just inside the true gap may be missed."], "on_the_method": {"known_error": "Only two deep acceptors' levels were checked, which were 0.06 and 0.13 eV deeper than measured."}}, "run_times": {"this_property": ["Our DFT code, r²SCAN single point (30 atoms, 24 k-points): 16 s on 4 vCPUs (Intel Xeon).", "Our DFT code, HSE06 single point with band energies (30 atoms, 15 k-points, bands at 1 k-point): 95 s on 16 vCPUs (Intel Xeon).", "Our DFT code, r²SCAN single point with band energies (30 atoms, 63 k-points, bands at 4 k-points): 8 s on 16 vCPUs (AMD EPYC).", "Our DFT code, r²SCAN DFPT Γ-point phonons, permittivity and Born charges with their ground state (30 atoms, 24 k-points, further k-points of its own for the field's response): 1.7 min on 16 vCPUs (Intel Xeon).", "pydefect, finite-size charge corrections, 13 runs: 2 to 3 s each on 4 vCPUs, summing to 30 s.", "Its runs, timed or not, include those on the perfect crystal, and the semilocal search for the defect's structures."]}}